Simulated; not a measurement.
{"formula": "TiFeRuSi", "space_group": "F-43m", "property": "Pockels effect", "method": {"name": "r²SCAN perturbation theory for χ⁽²⁾, the Raman tensors, the Born charges and the vibrations at Γ, in a clamped cell at 0 K and at low optical frequency", "program": "The DFT code, with our own scripts for combining those by Veithen, Gonze and Ghosez's formula", "known_error": "In our tests on three crystals whose gaps in r²SCAN are under 1.5 eV, CdSe's r was 0.9 times the measured one, GaAs's 1.4 times, and CuCl's had the wrong sign."}, "notes": ["r is in Voigt's notation, with x, y and z along a, b and c. Symmetry gives the entries that aren't listed, and all change sign in the inverted crystal.", "Each largest value is over all polarisations of the light and directions of the field. The field's sense, which isn't given, is the one that makes r positive, and its parts' signs follow that.", "A field E changes the refractive index n by −n³rE/2.", "A direction in square brackets is a lattice vector's.", "The remaining notes are on the crystal's structure and ground state.", "r²SCAN puts the magnetic metals Cr, Fe and Co too low in energy beside many of their compounds, so one that has been made can seem unstable, most of all where that element is among its competing phases.", "In an intermetallic compound, boride, carbide or silicide of a transition metal, the gap in r²SCAN can be too wide as well as too narrow."], "values": {"largest_r_pm_per_V": 0.58, "largest_n3r_pm_per_V": 77.3, "largest_n3r_over_the_permittivity_along_the_field_pm_per_V": 1.5, "of_the_largest_r": {"light_polarised": "along [111]", "field": "along [111]", "electrons_part_pm_per_V": 0.39, "ions_part_pm_per_V": 0.19, "clamped_permittivity_along_the_field": 51.7, "vibrations_that_give_most": [{"frequency_cm-1": 285, "part_pm_per_V": 0.31, "kinetic_energy": "45% on Ti, 43% on Fe and 10% on Si"}, {"frequency_cm-1": 294, "part_pm_per_V": -0.13, "kinetic_energy": "54% on Ru, 32% on Fe and 11% on Ti"}]}, "r_pm_per_V": {"r41": -0.5}, "electrons_parts_pm_per_V": {"r41": -0.34}, "ions_parts_pm_per_V": {"r41": -0.17}, "refractive_index": 5.113}, "structure": {"cell": {"a": 5.821}, "sites": [["Ti", "4a", 0, 0, 0], ["Fe", "4c", 0.25, 0.25, 0.25], ["Ru", "4d", 0.75, 0.75, 0.75], ["Si", "4b", 0.5, 0.5, 0.5]], "relaxed_in": "r²SCAN", "starting_structure": "a calculated one from the Open Quantum Materials Database"}, "ground_state": {"method": "r²SCAN", "program": "dft", "energy_above_hull_meV_per_atom": 39, "magnetic_order": "none"}, "notes_on_the_results": {"notes": ["The electrons' response keeps r²SCAN's own gap, which is about 0.6 eV on its k-mesh, though a mesh can miss the band edges. The cell is clamped, as above its acoustic resonances, so the part that a piezoelectric strain adds is left out.", "The product n³r is largest for about the same light and field as r.", "The ratio of n³r to the clamped permittivity along the field is largest for about the same light and field as r."]}, "run_times": {"this_property": ["r²SCAN DFPT Raman tensors and χ⁽²⁾ with their ground state (4 atoms, 6×6×6 k-mesh, 11×11×11 k-mesh for the density and further k-points of its own for the field's response): 47 s on 16 vCPUs (Intel Xeon).", "r²SCAN DFPT Γ-point phonons, permittivity and Born charges with their ground state (4 atoms, 9×9×9 k-mesh, further k-points of its own for the field's response): 31 s on 4 vCPUs (AMD EPYC).", "Together these used 15 vCPU-minutes."]}}